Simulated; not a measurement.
{"formula": "NaGaHfBr6", "space_group": "P-31c", "property": "effective masses", "method": {"name": "r²SCAN+rVV10 without spin–orbit coupling or phonons, as the bare bands' conductivity masses, averaged over each edge's carriers at 300 K", "program": "The DFT code and BoltzTraP2 26.3.1", "known_error": "In our tests against HSE06 with spin–orbit coupling, r²SCAN's mean masses were 8% off for the electrons of 12 semiconductors and 13% off for the holes of nine, which were mostly too light."}, "notes": ["A carrier's mass is the harmonic mean over directions.", "The distance to the next band is the least at one k-point, among the states within 0.1 eV of the edge.", "The remaining notes are on the crystal's structure and ground state.", "The gap of a halide in r²SCAN+rVV10 is typically 25 to 35% too narrow, by our tests."], "structure": {"cell": {"a": 7.153, "c": 12.713}, "sites": [["Na", "2c", "1/3", "2/3", 0.25], ["Ga", "2b", 0, 0, 0], ["Hf", "2d", "2/3", "1/3", 0.25], ["Br", "12i", 0.0305, 0.3752, 0.6302]], "relaxed_in": "r²SCAN+rVV10", "starting_structure": "a calculated one from the Alexandria database"}, "values": {"electron_mass_mₑ": 1.0, "electron_masses_by_direction_mₑ": {"in the ab plane": 1.1, "along c": 0.88}, "electron_density_of_states_mass_mₑ": 2.1, "effective_density_of_conduction_states_at_300_K_per_cm3": 7.6e+19, "conduction_bottom_at": "M", "distance_to_the_next_conduction_band_eV": 0.21, "hole_mass_mₑ": 0.62, "hole_masses_by_direction_mₑ": {"in the ab plane": 0.61, "along c": 0.64}, "hole_density_of_states_mass_mₑ": 0.59, "effective_density_of_valence_states_at_300_K_per_cm3": 1.1e+19, "valence_top_at": "Γ", "distance_to_the_next_valence_band_eV": 0.58}, "ground_state": {"method": "r²SCAN+rVV10", "program": "dft", "energy_above_hull_meV_per_atom": 46, "magnetic_order": "none"}, "run_times": {"this_property": ["r²SCAN+rVV10 single point with band energies, 5 runs (18 atoms, 32 k-points): from 14 s (bands at 24 k-points) to 47 s (bands at 320 k-points) on 16 vCPUs (Intel Xeon), summing to 2.7 min.", "r²SCAN+rVV10 single point with band energies (18 atoms, 32 k-points, bands at 3 k-points): 26 s on 4 vCPUs (Intel Xeon).", "BoltzTraP2, band interpolation and Boltzmann transport (18 atoms, 8 bands, 261 irreducible k-points): 16 s on 4 vCPUs (AMD EPYC).", "Together these used 46 vCPU-minutes."]}}